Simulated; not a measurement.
{"formula": "Pt3InO6", "space_group": "Cmmm", "property": "magnetic ground state among collinear orders", "method": {"name": "r²SCAN", "program": "dft", "known_error": "On oxides and halides that come out as metals without a U in our tests, it told rightly whether a magnet has a net moment or is an antiferromagnet in 25 of 44, and gave moments to 32 of 38 that have no magnetic order. Its competing phases and elements may have used any of our builds. Put on one zero, their energies agreed within 0.13 meV per atom in nine of ten, but about one magnetic run in fifty ended in another state."}, "notes": ["The values leave out spin–orbit coupling."], "structure": {"cell": {"a": 6.993, "b": 9.954, "c": 3.416}, "sites": [["Pt", "2a", 0, 0, 0], ["Pt", "4f", 0.25, 0.25, 0.5], ["In", "2b", 0.5, 0, 0], ["O", "4j", 0, 0.3514, 0.5], ["O", "8p", 0.213, 0.1302, 0]], "relaxed_in": "r²SCAN", "starting_structure": "a calculated one from the Alexandria database"}, "values": {"magnetic_order": "none", "kind_of_order_is_decided_in_this_method": true, "net_moment_μB_per_formula_unit": 0.0}, "ground_state": {"method": "r²SCAN", "program": "dft", "energy_above_hull_meV_per_atom": 81}, "notes_on_the_results": {"notes": ["Weak moments appear on a coarse mesh of k-points, but the finest leaves only a net 0.09 μB in its cell of 10 atoms, which counts as a trace."]}}